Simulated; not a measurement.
{"material": "amorphous Al₂Mg₂O₅ on monolayer MoTe₂", "family": "amorphous insulators on monolayer channels", "design": {"channel": "MoTe2", "host": "Al", "guest": "Mg", "share": 0.5, "nitrogen": 0}, "what": "one periodic stack of amorphous Al₂Mg₂O₅ and monolayer MoTe₂, with two interfaces", "formula": "Al38Mg38Mo12H8O99Te24", "method": "A stack is periodic, with one perfect trigonal prismatic sheet of 12 formula units between the two faces of a film of the insulator. The film was melted and quenched alone by the learned potential PET-MAD, with every mass set to 25 u, and four hydrogens on each face, which extra anions balance (two H₂O in an oxide). Restraints kept it within 21 Å, the anions apart, and each hydrogen on an anion near its face. That potential, with D3's dispersion, laid the sheet on the film and set the stack's height. Then r²SCAN+rVV10 relaxed its atoms for up to about eight steps at Γ, and r²SCAN at one other k-point lined up the sheet and the film's middle by the potentials at their atoms. The insulator's edges are medians over 6 cells of the glass alone, which PET-MAD quenched and r²SCAN relaxed. They are from PBE0 with 1/ε∞ of exact exchange, in one snapshot of PET-MAD's zero-point and 300 K vibrations. The sheet is cut from the 2H crystal, as r²SCAN+rVV10 relaxes that. Its edges are the free sheet's in HSE06, each moved as spin–orbit coupling moves r²SCAN's. The code is our DFT code, but for the crystal, the spin–orbit shifts and the glass's ε∞, which are VASP's.", "check_against_measurements": {"summary": "This method failed its check, against 20 barriers for holes by photoemission on MoS₂ and WS₂ of one or more layers. A change of insulator was 1.31 eV off (root mean square), where 0.5 was allowed and predicting no change gives 1.28. The values were 1.0 eV off, and the worst, one each of TiO₂ and ZnO, 2.5 eV. Three changes of channel on silica were 0.95 eV off, against 0.57. Six conduction edges by internal photoemission were from 0.4 eV too low to 1.4 eV too high. These figures are from before hydrogen was tethered to the anions in the melt. The channel's gap, which the barrier for electrons subtracts, is unchecked, as are the density, the permittivity and the bonds.", "properties": {}}, "caveats": ["The barriers rest on the dipoles of the film's faces, which the potential and the assumed amount of hydrogen set, and the standard errors leave that out. The potential feels no long-range field, and nothing keeps a film unpolarised. So a stack's barriers are for the film's middle, between faces whose own can differ by 2 eV. An insulator that is grown on a sheet may meet it quite differently, and its screening of the sheet's gap isn't included.", "A stack has a gap if r²SCAN gives it over 0.3 eV at its one k-point. The others are averaged in, and the mean is unsound if they are the majority.", "By our own rule, a cell is partly crystallised if its cations' strongest Bragg peak is over half a perfect crystal's. Glassy ones have 0.15 to 0.4 of it, and some lie between.", "The hybrid's gaps of these glasses can miss those of real films by about 2 eV either way. Silica's is 9.9 eV against a measured 8.9 (Afanas'ev and Stesmans, 2000).", "The quick quench leaves defects in some films, such as molecules of water, or silicon with under four anions."], "this_stack": {"electron_barrier_ev": 2.247, "hole_barrier_ev": 2.969, "r2scan_gap_at_one_k_point_ev": 1.516}, "mean_of_all_stacks": {"electron_barrier_ev": 2.152, "hole_barrier_ev": 3.067, "percent_with_a_gap": 100.0}, "partly_crystallised": false, "strongest_bragg_peak_of_the_cations": 0.181, "closest_pair_across_without_hydrogen": {"atoms": "Te–O", "angstrom": 3.22}, "hydrogens_on_no_anion": 0, "oxygens_with_two_or_more_hydrogens": 0, "quench_ps": 14.7, "structure_from_learned_potential": {"lattice_angstrom": [[12.271, 0.0, 0.0], [-6.135, 10.627, 0.0], [0.0, 0.0, 25.546]], "sites_fractional": [["Mo", 0.19, 0.6759, 0.0651], ["Te", 0.8569, 0.3427, 0.9956], ["Te", 0.8569, 0.3424, 0.1363], ["Mo", 0.3585, 0.0109, 0.0645], ["Te", 0.0227, 0.676, 0.9958], ["Te", 0.0245, 0.677, 0.1355], ["Mo", 0.1915, 0.179, 0.0662], ["Te", 0.8592, 0.8436, 0.9966], ["Te", 0.8574, 0.8436, 0.1363], ["Mo", 0.3572, 0.5098, 0.0654], ["Te", 0.0235, 0.1773, 0.9961], ["Te", 0.0244, 0.1771, 0.1364], ["Mo", 0.5256, 0.8434, 0.0641], ["Te", 0.1895, 0.509, 0.9953], ["Te", 0.1915, 0.5108, 0.1363], ["Mo", 0.5237, 0.3448, 0.0644], ["Te", 0.1914, 0.0123, 0.9963], ["Te", 0.193, 0.0118, 0.1358], ["Mo", 0.6912, 0.6764, 0.0657], ["Te", 0.3562, 0.3433, 0.9947], ["Te", 0.3586, 0.3448, 0.1361], ["Mo", 0.857, 0.0105, 0.0662], ["Te", 0.5248, 0.6753, 0.9947], ["Te", 0.5238, 0.6768, 0.1353], ["Mo", 0.6909, 0.176, 0.0652], ["Te", 0.3566, 0.8427, 0.9943], ["Te", 0.3595, 0.8433, 0.1335], ["Mo", 0.8564, 0.5091, 0.0659], ["Te", 0.5249, 0.1772, 0.9944], ["Te", 0.525, 0.1799, 0.1339], ["Mo", 0.0251, 0.8444, 0.0664], ["Te", 0.6921, 0.5107, 0.9947], ["Te", 0.6889, 0.5088, 0.1358], ["Mo", 0.0241, 0.3439, 0.0664], ["Te", 0.6917, 0.0104, 0.9944], ["Te", 0.6889, 0.0087, 0.1355], ["O", 0.953, 0.2077, 0.7102], ["Mg", 0.3152, 0.853, 0.631], ["Mg", 0.0774, 0.339, 0.7537], ["Mg", 0.3191, 0.9865, 0.5095], ["O", 0.3794, 0.4157, 0.7965], ["Al", 0.4006, 0.1032, 0.3667], ["O", 0.0665, 0.3161, 0.2629], ["O", 0.5815, 0.3468, 0.2582], ["O", 0.3223, 0.0053, 0.6554], ["O", 0.6933, 0.2129, 0.4445], ["O", 0.359, 0.8621, 0.5477], ["O", 0.8009, 0.6189, 0.82], ["Mg", 0.4057, 0.679, 0.3398], ["Al", 0.8392, 0.3305, 0.8403], ["O", 0.1232, 0.5071, 0.7169], ["Al", 0.3182, 0.6087, 0.4391], ["O", 0.9371, 0.0129, 0.5534], ["Mg", 0.766, 0.6181, 0.5121], ["O", 0.3777, 0.3971, 0.4575], ["Mg", 0.8461, 0.5965, 0.673], ["Mg", 0.5861, 0.1962, 0.2725], ["O", 0.3667, 0.1894, 0.7488], ["O", 0.2085, 0.8597, 0.4493], ["O", 0.7143, 0.7935, 0.3776], ["O", 0.9645, 0.714, 0.4309], ["Mg", 0.367, 0.4363, 0.6778], ["Al", 0.3617, 0.6219, 0.625], ["O", 0.3776, 0.6067, 0.6935], ["O", 0.1413, 0.992, 0.3799], ["Al", 0.114, 0.1166, 0.3768], ["Mg", 0.8317, 0.057, 0.8516], ["Mg", 0.8248, 0.3512, 0.4911], ["O", 0.2417, 0.6543, 0.6092], ["Mg", 0.7131, 0.6437, 0.3337], ["Al", 0.0794, 0.8814, 0.432], ["Mg", 0.4371, 0.5863, 0.7985], ["Al", 0.2879, 0.2608, 0.7826], ["O", 0.8389, 0.5106, 0.5104], ["O", 0.3361, 0.9373, 0.3467], ["Al", 0.6054, 0.6994, 0.4291], ["Mg", 0.0047, 0.097, 0.4869], ["Al", 0.1837, 0.8247, 0.7445], ["Al", 0.0833, 0.1539, 0.689], ["O", 0.9767, 0.5305, 0.2641], ["O", 0.9733, 0.4946, 0.4333], ["O", 0.7017, 0.1214, 0.73], ["O", 0.6521, 0.8683, 0.7037], ["O", 0.9585, 0.3636, 0.7931], ["Mg", 0.3674, 0.3705, 0.3792], ["Al", 0.0208, 0.9188, 0.5465], ["Al", 0.9771, 0.6112, 0.4759], ["O", 0.9167, 0.2553, 0.4681], ["O", 0.4085, 0.0927, 0.4342], ["Mg", 0.6219, 0.0935, 0.808], ["O", 0.7071, 0.4584, 0.6296], ["Mg", 0.9334, 0.3541, 0.2661], ["Mg", 0.7457, 0.2232, 0.3603], ["O", 0.5929, 0.5363, 0.5416], ["O", 0.7666, 0.173, 0.857], ["O", 0.5008, 0.1481, 0.8193], ["Al", 0.5769, 0.4236, 0.6673], ["O", 0.1806, 0.4469, 0.4384], ["O", 0.5396, 0.4792, 0.3445], ["O", 0.4426, 0.0326, 0.2474], ["Mg", 0.153, 0.6135, 0.2943], ["O", 0.7644, 0.2887, 0.2859], ["O", 0.0873, 0.2181, 0.6265], ["Al", 0.1534, 0.9438, 0.6418], ["O", 0.0305, 0.39, 0.5972], ["O", 0.9306, 0.746, 0.5422], ["O", 0.3283, 0.649, 0.5044], ["O", 0.4479, 0.6145, 0.4041], ["O", 0.3391, 0.7414, 0.4025], ["O", 0.172, 0.2823, 0.533], ["Al", 0.641, 0.1526, 0.6723], ["Mg", 0.0617, 0.0061, 0.8441], ["O", 0.611, 0.7811, 0.4852], ["Al", 0.0121, 0.3762, 0.422], ["O", 0.5442, 0.2124, 0.6888], ["O", 0.9532, 0.8702, 0.7943], ["O", 0.7891, 0.9898, 0.7812], ["O", 0.099, 0.7081, 0.7915], ["O", 0.0509, 0.8645, 0.8847], ["O", 0.9115, 0.4738, 0.8753], ["Al", 0.5286, 0.4565, 0.4846], ["O", 0.0267, 0.9468, 0.4777], ["Al", 0.2427, 0.8068, 0.3911], ["O", 0.9973, 0.9056, 0.6189], ["O", 0.7131, 0.0415, 0.3873], ["Al", 0.763, 0.5013, 0.7747], ["O", 0.0915, 0.6532, 0.5252], ["O", 0.3205, 0.6505, 0.7947], ["Mg", 0.9806, 0.7339, 0.8316], ["Al", 0.3752, 0.8933, 0.2852], ["Al", 0.7982, 0.3962, 0.6061], ["Al", 0.3717, 0.1584, 0.6794], ["Mg", 0.3592, 0.8219, 0.8097], ["O", 0.7843, 0.5247, 0.3515], ["O", 0.7745, 0.8803, 0.874], ["O", 0.1959, 0.1072, 0.6639], ["O", 0.6277, 0.4491, 0.7348], ["O", 0.1319, 0.1958, 0.4362], ["O", 0.4765, 0.8446, 0.308], ["O", 0.2903, 0.9303, 0.7905], ["O", 0.3939, 0.2342, 0.3424], ["O", 0.8354, 0.0074, 0.4557], ["O", 0.6104, 0.7153, 0.7843], ["O", 0.7365, 0.8295, 0.5954], ["Al", 0.014, 0.6883, 0.5772], ["Al", 0.2754, 0.6376, 0.7292], ["Mg", 0.6343, 0.903, 0.6311], ["O", 0.5733, 0.35, 0.4596], ["O", 0.7957, 0.2921, 0.657], ["O", 0.4953, 0.7437, 0.5961], ["O", 0.2756, 0.7745, 0.7085], ["O", 0.733, 0.3464, 0.7958], ["Al", 0.2185, 0.3355, 0.4696], ["Mg", 0.026, 0.539, 0.7731], ["Al", 0.5456, 0.1971, 0.4664], ["O", 0.1367, 0.7988, 0.6139], ["Mg", 0.7611, 0.462, 0.2784], ["O", 0.1857, 0.2689, 0.7353], ["O", 0.0937, 0.8711, 0.7083], ["Al", 0.1487, 0.3557, 0.5878], ["O", 0.1238, 0.693, 0.3526], ["O", 0.1923, 0.0167, 0.558], ["Al", 0.6315, 0.8689, 0.7727], ["Mg", 0.0801, 0.5322, 0.6437], ["O", 0.0132, 0.1344, 0.855], ["O", 0.3579, 0.3893, 0.2643], ["Al", 0.8056, 0.9609, 0.3891], ["Mg", 0.8335, 0.3162, 0.7334], ["Mg", 0.0036, 0.2161, 0.326], ["O", 0.9397, 0.5538, 0.6181], ["O", 0.6501, 0.5854, 0.4439], ["O", 0.5868, 0.0412, 0.6208], ["O", 0.9445, 0.9975, 0.6985], ["O", 0.9422, 0.3137, 0.3606], ["O", 0.4158, 0.3124, 0.6537], ["Al", 0.951, 0.8647, 0.7257], ["Mg", 0.644, 0.4494, 0.3968], ["O", 0.1853, 0.2722, 0.3423], ["O", 0.5561, 0.1325, 0.3457], ["Mg", 0.2034, 0.1685, 0.5888], ["Mg", 0.4908, 0.8129, 0.5236], ["Al", 0.2461, 0.7024, 0.5424], ["Al", 0.4698, 0.3617, 0.2927], ["Mg", 0.5359, 0.9661, 0.3661], ["Mg", 0.65, 0.698, 0.7081], ["O", 0.7719, 0.6327, 0.2648], ["O", 0.9504, 0.0534, 0.3562], ["Al", 0.8837, 0.9552, 0.6201], ["O", 0.8114, 0.0484, 0.64], ["Al", 0.6222, 0.1141, 0.5581], ["Mg", 0.7738, 0.7642, 0.8201], ["O", 0.299, 0.4624, 0.6104], ["Al", 0.8135, 0.0484, 0.715], ["O", 0.6708, 0.0255, 0.5175], ["Al", 0.2244, 0.3874, 0.2866], ["O", 0.8836, 0.5164, 0.7308], ["Al", 0.345, 0.0854, 0.8045], ["Al", 0.7639, 0.1089, 0.4576], ["O", 0.7469, 0.2748, 0.5586], ["Mg", 0.5989, 0.6535, 0.592], ["O", 0.2449, 0.7718, 0.2517], ["Mg", 0.9186, 0.2312, 0.6345], ["O", 0.8206, 0.7267, 0.7035], ["O", 0.536, 0.9104, 0.8063], ["O", 0.2377, 0.132, 0.8284], ["Mg", 0.7596, 0.9152, 0.5225], ["O", 0.2593, 0.5402, 0.3073], ["Mg", 0.5571, 0.2748, 0.7635], ["O", 0.5006, 0.124, 0.5276], ["Mg", 0.9539, 0.6004, 0.3736], ["O", 0.5556, 0.5595, 0.6595], ["H", 0.9859, 0.5748, 0.2315], ["H", 0.7563, 0.6628, 0.2327], ["H", 0.1878, 0.7945, 0.236], ["H", 0.4107, 0.0275, 0.2125], ["H", 0.0999, 0.8685, 0.9144], ["H", 0.98, 0.4888, 0.898], ["H", 0.0666, 0.2023, 0.8778], ["H", 0.7575, 0.8523, 0.9096]]}, "structure_after_r2scan": {"lattice_angstrom": [[12.271, 0.0, 0.0], [-6.135, 10.627, 0.0], [0.0, 0.0, 25.546]], "sites_fractional": [["Mo", 0.264, 0.6794, 0.0654], ["Te", 0.9305, 0.3431, 0.9955], ["Te", 0.9276, 0.3458, 0.1364], ["Mo", 0.4297, 0.0112, 0.0649], ["Te", 0.0948, 0.6784, 0.9949], ["Te", 0.0925, 0.6776, 0.1329], ["Mo", 0.2651, 0.1825, 0.0661], ["Te", 0.9253, 0.8459, 0.9948], ["Te", 0.9291, 0.846, 0.1369], ["Mo", 0.4268, 0.51, 0.0667], ["Te", 0.097, 0.1809, 0.997], ["Te", 0.0972, 0.1798, 0.1373], ["Mo", 0.596, 0.8474, 0.0655], ["Te", 0.2617, 0.5111, 0.9958], ["Te", 0.263, 0.5142, 0.1378], ["Mo", 0.5941, 0.3473, 0.065], ["Te", 0.2633, 0.0146, 0.9954], ["Te", 0.2609, 0.0116, 0.1341], ["Mo", 0.7636, 0.6792, 0.0664], ["Te", 0.4282, 0.3469, 0.9945], ["Te", 0.4299, 0.3462, 0.1376], ["Mo", 0.9289, 0.0121, 0.0665], ["Te", 0.5948, 0.6775, 0.9967], ["Te", 0.5953, 0.6795, 0.1361], ["Mo", 0.7633, 0.1794, 0.0656], ["Te", 0.4297, 0.8455, 0.9942], ["Te", 0.43, 0.8457, 0.1357], ["Mo", 0.9253, 0.5087, 0.0642], ["Te", 0.5967, 0.1802, 0.9946], ["Te", 0.5962, 0.1809, 0.1345], ["Mo", 0.0921, 0.8462, 0.0644], ["Te", 0.761, 0.5132, 0.9939], ["Te", 0.7616, 0.5101, 0.1357], ["Mo", 0.0964, 0.3473, 0.0675], ["Te", 0.7639, 0.014, 0.9954], ["Te", 0.7622, 0.0129, 0.1366], ["O", 0.9217, 0.2166, 0.7119], ["Mg", 0.3012, 0.8536, 0.6301], ["Mg", 0.0592, 0.3356, 0.7535], ["Mg", 0.3045, 0.9847, 0.5089], ["O", 0.3566, 0.4193, 0.769], ["Al", 0.3896, 0.1037, 0.3653], ["O", 0.0527, 0.3135, 0.2619], ["O", 0.5663, 0.3463, 0.257], ["O", 0.3091, 0.0054, 0.6545], ["O", 0.6797, 0.2133, 0.4435], ["O", 0.3438, 0.8599, 0.5472], ["O", 0.7923, 0.6174, 0.8211], ["Mg", 0.3934, 0.679, 0.3391], ["Al", 0.8253, 0.3258, 0.8426], ["O", 0.1119, 0.5073, 0.7163], ["Al", 0.3027, 0.6071, 0.4384], ["O", 0.9245, 0.0163, 0.5528], ["Mg", 0.7548, 0.6199, 0.5101], ["O", 0.3643, 0.3978, 0.458], ["Mg", 0.8334, 0.5966, 0.674], ["Mg", 0.5753, 0.1976, 0.2702], ["O", 0.3498, 0.1832, 0.7485], ["O", 0.1925, 0.8582, 0.4484], ["O", 0.6976, 0.793, 0.3768], ["O", 0.9486, 0.7123, 0.4307], ["Mg", 0.365, 0.4466, 0.6853], ["Al", 0.3501, 0.6235, 0.6275], ["O", 0.3724, 0.62, 0.6966], ["O", 0.1255, 0.9901, 0.3796], ["Al", 0.1014, 0.1165, 0.3773], ["Mg", 0.8107, 0.0453, 0.8546], ["Mg", 0.8119, 0.3512, 0.4906], ["O", 0.2298, 0.6555, 0.6103], ["Mg", 0.6954, 0.6426, 0.3324], ["Al", 0.0632, 0.8798, 0.4316], ["Mg", 0.42, 0.5896, 0.7879], ["Al", 0.2711, 0.257, 0.7784], ["O", 0.8263, 0.5113, 0.5083], ["O", 0.324, 0.9377, 0.3453], ["Al", 0.5904, 0.6985, 0.4288], ["Mg", 0.9874, 0.0933, 0.485], ["Al", 0.1703, 0.8295, 0.746], ["Al", 0.0719, 0.1437, 0.6887], ["O", 0.9678, 0.5332, 0.2626], ["O", 0.963, 0.4957, 0.4315], ["O", 0.678, 0.1153, 0.7305], ["O", 0.6402, 0.8721, 0.704], ["O", 0.9518, 0.37, 0.7977], ["Mg", 0.3529, 0.3711, 0.3795], ["Al", 0.0059, 0.9182, 0.546], ["Al", 0.9658, 0.6107, 0.4747], ["O", 0.903, 0.2548, 0.4659], ["O", 0.3984, 0.0884, 0.4324], ["Mg", 0.6078, 0.0914, 0.8087], ["O", 0.6935, 0.4607, 0.6301], ["Mg", 0.9251, 0.3585, 0.2717], ["Mg", 0.7319, 0.2252, 0.3594], ["O", 0.5822, 0.5374, 0.5408], ["O", 0.7523, 0.167, 0.8573], ["O", 0.4892, 0.15, 0.8202], ["Al", 0.5656, 0.4271, 0.6687], ["O", 0.1669, 0.4444, 0.4375], ["O", 0.523, 0.4789, 0.3429], ["O", 0.4336, 0.0342, 0.2455], ["Mg", 0.1434, 0.6184, 0.2932], ["O", 0.7526, 0.2918, 0.2846], ["O", 0.0699, 0.2165, 0.6297], ["Al", 0.1402, 0.9436, 0.6424], ["O", 0.0177, 0.3897, 0.5979], ["O", 0.9149, 0.7462, 0.5443], ["O", 0.3128, 0.6459, 0.5041], ["O", 0.4333, 0.6142, 0.4038], ["O", 0.3207, 0.7379, 0.4015], ["O", 0.1623, 0.2865, 0.5356], ["Al", 0.6242, 0.1503, 0.6721], ["Mg", 0.0577, 0.0113, 0.8461], ["O", 0.5968, 0.78, 0.4851], ["Al", 0.9996, 0.376, 0.4204], ["O", 0.5287, 0.2106, 0.6884], ["O", 0.9398, 0.8733, 0.7975], ["O", 0.7751, 0.9905, 0.7821], ["O", 0.0838, 0.7084, 0.7911], ["O", 0.0615, 0.8725, 0.8842], ["O", 0.8817, 0.4533, 0.8863], ["Al", 0.5158, 0.4561, 0.4843], ["O", 0.0055, 0.9414, 0.4769], ["Al", 0.228, 0.8076, 0.3899], ["O", 0.988, 0.9149, 0.6189], ["O", 0.7004, 0.0432, 0.386], ["Al", 0.7529, 0.4984, 0.7757], ["O", 0.0774, 0.6537, 0.5256], ["O", 0.3014, 0.6495, 0.7954], ["Mg", 0.9712, 0.7394, 0.8325], ["Al", 0.3668, 0.8962, 0.284], ["Al", 0.7811, 0.3951, 0.6066], ["Al", 0.3603, 0.1598, 0.6782], ["Mg", 0.345, 0.8225, 0.8095], ["O", 0.7691, 0.5232, 0.3498], ["O", 0.7484, 0.8645, 0.8757], ["O", 0.1871, 0.1098, 0.6623], ["O", 0.6171, 0.4478, 0.7363], ["O", 0.1214, 0.195, 0.4375], ["O", 0.4661, 0.8461, 0.3081], ["O", 0.2739, 0.9316, 0.794], ["O", 0.3804, 0.234, 0.3422], ["O", 0.8186, 0.0058, 0.455], ["O", 0.597, 0.7148, 0.7829], ["O", 0.7239, 0.8308, 0.5954], ["Al", 0.9987, 0.687, 0.5776], ["Al", 0.2603, 0.6414, 0.7295], ["Mg", 0.6202, 0.9036, 0.6309], ["O", 0.5573, 0.3482, 0.4582], ["O", 0.7761, 0.29, 0.6569], ["O", 0.482, 0.7418, 0.5964], ["O", 0.262, 0.7795, 0.7102], ["O", 0.7225, 0.3435, 0.7965], ["Al", 0.2053, 0.3354, 0.4713], ["Mg", 0.015, 0.5401, 0.7717], ["Al", 0.5315, 0.1961, 0.4657], ["O", 0.119, 0.7965, 0.6161], ["Mg", 0.7462, 0.4628, 0.2762], ["O", 0.1353, 0.2299, 0.7458], ["O", 0.0828, 0.8804, 0.7106], ["Al", 0.1374, 0.3563, 0.5916], ["O", 0.109, 0.6967, 0.3503], ["O", 0.1773, 0.0149, 0.5553], ["Al", 0.6183, 0.8695, 0.7731], ["Mg", 0.0658, 0.5318, 0.6434], ["O", 0.9866, 0.112, 0.8704], ["O", 0.3401, 0.3835, 0.2617], ["Al", 0.7905, 0.9601, 0.3885], ["Mg", 0.8216, 0.3085, 0.7339], ["Mg", 0.9903, 0.213, 0.3249], ["O", 0.9246, 0.5513, 0.6177], ["O", 0.6353, 0.5843, 0.4423], ["O", 0.572, 0.0404, 0.6201], ["O", 0.9279, 0.9984, 0.6996], ["O", 0.9305, 0.3159, 0.3581], ["O", 0.4048, 0.3176, 0.6576], ["Al", 0.9378, 0.8689, 0.7286], ["Mg", 0.6281, 0.4475, 0.3951], ["O", 0.1714, 0.2712, 0.3423], ["O", 0.5443, 0.1336, 0.3434], ["Mg", 0.1805, 0.1623, 0.5867], ["Mg", 0.4756, 0.8095, 0.5238], ["Al", 0.2316, 0.6998, 0.5426], ["Al", 0.4533, 0.3597, 0.2917], ["Mg", 0.5227, 0.968, 0.3659], ["Mg", 0.643, 0.7065, 0.7067], ["O", 0.7545, 0.6326, 0.2634], ["O", 0.937, 0.0528, 0.3569], ["Al", 0.8699, 0.9584, 0.6194], ["O", 0.7972, 0.0494, 0.6402], ["Al", 0.6076, 0.1143, 0.5576], ["Mg", 0.7566, 0.757, 0.8203], ["O", 0.284, 0.4622, 0.6176], ["Al", 0.7964, 0.0507, 0.7157], ["O", 0.6562, 0.0265, 0.5164], ["Al", 0.2099, 0.3856, 0.2858], ["O", 0.8715, 0.5141, 0.7306], ["Al", 0.3335, 0.0888, 0.8065], ["Al", 0.7492, 0.1089, 0.4566], ["O", 0.733, 0.2756, 0.558], ["Mg", 0.5877, 0.6533, 0.5917], ["O", 0.239, 0.7746, 0.2496], ["Mg", 0.9016, 0.2323, 0.6347], ["O", 0.8112, 0.7292, 0.7057], ["O", 0.5217, 0.9076, 0.808], ["O", 0.2343, 0.1458, 0.8313], ["Mg", 0.745, 0.9147, 0.522], ["O", 0.2457, 0.5397, 0.3062], ["Mg", 0.5464, 0.2715, 0.7623], ["O", 0.4862, 0.1245, 0.5271], ["Mg", 0.9392, 0.6017, 0.3724], ["O", 0.5479, 0.5653, 0.6606], ["H", 0.9774, 0.5718, 0.2286], ["H", 0.7359, 0.6598, 0.2311], ["H", 0.1801, 0.7964, 0.2348], ["H", 0.391, 0.0301, 0.2132], ["H", 0.1306, 0.8818, 0.905], ["H", 0.9638, 0.4799, 0.9003], ["H", 0.0426, 0.1948, 0.8833], ["H", 0.6983, 0.8264, 0.9063]]}, "definitions": "The barrier for holes is the channel's valence edge less the insulator's, and that for electrons is the insulator's conduction edge less the channel's. By our own rule, the glass's valence edge passes over one filled level for every 20 anions, which in oxides usually puts it 0.2 to 0.7 eV under the highest, and with nitrogen can put it further. Its conduction edge passes over up to as many empty levels that are spread over fewer than ten atoms.", "run_times": ["r²SCAN and HSE06 on the channel in our DFT code, 2 runs (3 to 12 atoms): 17 to 235 s each on 16 vCPUs (AMD EPYC, Intel Xeon).", "melt, quench and vibrations of the glass with PET-MAD, 6 runs (126 atoms): 1,269 to 2,663 s each on 4 vCPUs (AMD EPYC, Intel Xeon).", "r²SCAN relaxation of the glass in our DFT code, 6 runs (126 atoms): 90 to 244 s each on 16 vCPUs (AMD EPYC, Intel Xeon).", "levels of the glass in our DFT code, once with HSE06 and twice with dielectric-dependent PBE0, 6 runs (126 atoms): 185 to 324 s each on 16 vCPUs (AMD EPYC).", "melt and quench of the film with PET-MAD, 16 runs (183 atoms): 3,259 to 4,164 s each on 4 vCPUs (AMD EPYC).", "relaxation of the sheet on the film with PET-MAD and D3, 16 runs (219 atoms): 639 to 955 s each on 4 vCPUs (AMD EPYC).", "r²SCAN+rVV10 relaxation of the stack in our DFT code, 16 runs (219 atoms): 109 to 239 s each on 16 vCPUs (AMD EPYC, Intel Xeon)."]}